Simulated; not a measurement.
{"material": "amorphous Si₈₅B₁₅ oxynitride with 85% N", "nominal_atomic_percent": {"B": 6.38, "N": 48.84, "O": 8.62, "Si": 36.16}, "how_its_cells_were_made": "The learned potential PET-MAD-S 1.6 cooled 6 melts of about 100 atoms (starting temperature 4000 to 4300 K) at 110 to 120 K/ps, with its pressure corrected to DFT's, to 45% of their starting temperature, and then to 300 K in a few ps. VASP, in r²SCAN+rVV10 without spin, then relaxed each glass's atoms and volume at 0 K. Springs kept the hot anions from pairing. So fast a quench leaves more disorder than a real glass has, and the composition may really crystallise or unmix.", "caution": "Some of these results are doubtful; see the notes after them.", "cells": 6, "density": {"method": "The volume that VASP's r²SCAN+rVV10 gave after the learned potential's quench.", "known_error": "It was 4% from the measured density (root mean square) in 45 oxide glasses and dense films.", "g_per_cm3": 2.9}, "thermal_conductivity": {"method": "Calculated by the harmonic theory of Allen and Feldman, in r²SCAN+rVV10 without spin, by our plane-wave PAW DFT code. That relaxed each cell's atoms again at its volume, to 0.003 eV/Å, and found its force constants by perturbation theory, at 500 eV and Γ. They were interpolated to 4×4×4 wavevectors, with the long-ranged forces of the Born charges. A mode's diffusivity sums its couplings to the others by the heat flux, and we gave that sum's delta function a Gaussian's standard deviation of 1.9 to 2 meV, which is four spacings of the lower half of the modes. The modes have Bose–Einstein statistics, and the structure is frozen at every temperature. Anharmonicity, the long free paths of sound waves, any electrons' heat and a film's interfaces are left out.", "known_error": "It usually reads low, and it failed its check on films. For about 55 bulk oxide glasses at room temperature, it gave a median 0.8 of the measured value, and 0.65 to 1.1 for eight in ten. About a quarter of those were measured as diffusivities, which we multiplied by our own heat capacities. For 19 oxide and nitride films the median was 0.8 too, but that range was 0.5 to 1.6, and it predicted the changes between one laboratory's films no better than assuming none. In–Zn and In–Ga–Zn oxides read 0.45 to 0.75, and no oxide of Hf or Zr could be checked. Other temperatures are nearly unchecked, and the cold values can be much lower still, as Si₃N₄'s was at 100 K.", "numerical_tests": "In tests on three to fourteen oxide cells each, other k-points, a higher cutoff or HSE06 moved the value at 300 K by under 2%. Twice the atoms moved Al₂O₃'s by 2%, and SiO₂'s by −1 ± 8%. VASP's force constants, with our own sum, agreed within 3% in two cells.", "cautions": ["Some of these results are doubtful; see the notes after them."], "at_300_k_w_per_m_k": 1.34, "its_standard_error_over_the_cells": 0.02, "by_cell_at_300_k_w_per_m_k": {"1": 1.34, "2": 1.25, "3": 1.4, "4": 1.39, "5": 1.33, "6": 1.33}, "thermal_diffusivity_at_300_k_mm2_per_s": 0.657, "by_temperature_w_per_m_k": {"100 K": 0.479, "150 K": 0.78, "200 K": 1.02, "250 K": 1.2, "300 K": 1.34, "400 K": 1.53, "500 K": 1.65, "600 K": 1.72}, "notes_on_the_results": {"cautions": ["In every cell, halving or doubling the Gaussian changes the value at 100 K by 13 to 18%."]}}, "minimum_thermal_conductivity": {"method": "Cahill and Pohl's formula, for comparison, with the speeds of sound from Voigt's averages of VASP's r²SCAN+rVV10 elastic constants. For those a learned potential proposed how the ions follow a strain.", "known_error": "For about 75 oxides and nitrides, the value at 300 K was a median 1.0 times the measured one, and 0.7 to 1.6 for eight in ten. Such cells' Young's moduli average about a fifth under the measured ones, so the speeds are probably a tenth low.", "longitudinal_and_transverse_speeds_km_per_s": [9.54, 5.54], "at_300_k_w_per_m_k": 1.6, "at_high_temperature_w_per_m_k": 2.3}, "thermodynamics": {"method": "Our harmonic sums over the same r²SCAN+rVV10 modes of our DFT code, at constant volume.", "known_error": "They weren't checked against measurements. They leave out anharmonicity, expansion, the glass transition and the configurational entropy.", "heat_capacity_j_per_g_k": {"100 K": 0.166, "150 K": 0.318, "200 K": 0.462, "250 K": 0.591, "300 K": 0.702, "400 K": 0.873, "500 K": 0.988, "600 K": 1.07}, "vibrational_entropy_at_300_k_j_per_k_and_mole_of_atoms": 9.87, "zero_point_energy_mev_per_atom": 115.0}, "vibrations": {"method": "Our sums over the same harmonic r²SCAN+rVV10 modes and Allen–Feldman diffusivities of our DFT code, with the cells pooled. A participation ratio is 1 where all atoms share a mode's energy equally.", "known_error": "They weren't checked against measurements. In four cells of various glasses, VASP's wavenumbers agreed within about 5 cm⁻¹ (root mean square). So small a cell describes the lowest band poorly, and overstates a localised mode's participation ratio.", "columns": ["per cent of the modes", "their mean diffusivity in mm²/s", "per cent of the conductivity at 300 K", "their mean participation ratio at Γ", "per cent of the infrared intensity at Γ, by the Born charges of every cell"], "by_wavenumber_per_cm": {"0 to 100": [0.9, 2.82, 7.1, 0.15, 0.0], "100 to 200": [6.9, 1.038, 19.4, 0.44, 0.4], "200 to 300": [10.7, 0.817, 22.0, 0.48, 0.9], "300 to 400": [12.8, 0.7, 20.1, 0.48, 2.6], "400 to 500": [11.7, 0.576, 13.2, 0.47, 5.4], "500 to 600": [8.2, 0.503, 6.8, 0.44, 4.9], "600 to 700": [9.1, 0.399, 4.9, 0.38, 6.2], "700 to 800": [8.8, 0.255, 2.4, 0.33, 14.4], "800 to 900": [9.0, 0.242, 1.8, 0.27, 21.6], "900 to 1000": [7.6, 0.24, 1.2, 0.21, 15.9], "1000 to 1100": [6.5, 0.236, 0.7, 0.18, 12.0], "1100 to 1200": [3.8, 0.22, 0.3, 0.12, 6.1], "1200 to 1300": [2.7, 0.155, 0.1, 0.07, 4.8], "1300 to 1400": [0.8, 0.148, 0.0, 0.04, 2.9], "1400 to 1500": [0.4, 0.055, 0.0, 0.03, 1.5], "1900 to 2000": [0.1, 0.011, 0.0, 0.02, 0.3]}}, "dielectric_response": {"method": "Perturbation theory in r²SCAN+rVV10 by our DFT code, on a shifted 2×2×2 mesh, with the ions' part from the harmonic modes at Γ. One soft mode can dominate that part in a cell, so these are medians over every cell.", "known_error": "These weren't themselves checked against measurements. In 356 oxide cells both constants were a median 2% above those of a method in VASP, whose static constant erred by about 25% against measured oxides. That one was 1.6 to 1.8 times too high for five of nine films with much La or Zr, and only 0.4 to 0.6 of the four highest measured constants, those of Nb₂O₅, SrTa₂O₆, LaLuO₃ and a bismuth borate.", "electronic_dielectric_constant": 3.86, "static_dielectric_constant": 7.89, "mean_born_charges_e": {"B": 2.12, "N": -2.37, "O": -2.01, "Si": 3.3}}, "notes_on_the_results": {"caution": ["In these cells, as last relaxed in r²SCAN+rVV10 by our DFT code, boron has only two neighbours within 2 Å at 1 of 38 sites. The learned potential's fast quench often leaves such atoms, which a real glass needn't have. In r²SCAN+rVV10, cells with them typically have a harmonic mode at 1,800 to 2,100 cm⁻¹, which cells without them lack."]}, "run_times": ["r²SCAN+rVV10 relaxation, perturbation theory with a field and Allen–Feldman sums in our DFT code, 6 runs (99 to 103 atoms): 322 to 370 s each on 16 vCPUs (AMD EPYC)."]}